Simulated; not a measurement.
{"series": "Ions by the loss of H from Ta(O)Hₙ, in the gas", "what_changes": "the number of H ligands, n", "about": "These values are gathered from the members' own records, and the series may have further members that aren't given here. A pair of members is compared in the methods that have both. The methods disagree on it if two put it in opposite orders, each by more than any stated margin, and it's otherwise too close to tell if one is within that margin. Signs are counted likewise. A percentage is null where the mean size is within the margin. Agreement between methods doesn't show that they're right.", "quantities": [{"quantity": "the threshold at 0 K of dissociative attachment, with the electron on what is lost, in eV", "methods_and_checks": ["A threshold is the least energy that an electron has to bring for the parts at rest, with no barrier or resonance calculated, and a negative one means that the step gives out energy. Single points in PySCF, in a triple-zeta basis with diffuse functions (quadruple zeta for CCSD(T)), on ωB97X-D3(BJ) structures, with a shared spin–orbit shift and, unless the value is vertical, zero-point energy. A member may never have been made. Each ion has the lowest form that any start reached. Other isomers weren't searched for, and may lie lower. Thresholds of attachment aren't checked against measurements."], "members": [{"member": "e⁻ + Ta(O)H → TaO + H⁻", "note": "The singlet of Ta(O)H lies too close to its triplet to be sure of its spin.", "ωB97M-V": 1.69, "PBE0-D3(BJ)": 2.08, "r²SCAN-D4": 2.07, "B2GP-PLYP-D3(BJ)": 1.88, "CCSD(T)": 1.64}, {"member": "e⁻ + Ta(O)H2 → Ta(O)H + H⁻", "note": "The singlet of Ta(O)H lies too close to its triplet to be sure of its spin.", "ωB97M-V": 2.56, "PBE0-D3(BJ)": 2.56, "r²SCAN-D4": 2.54, "B2GP-PLYP-D3(BJ)": 2.74, "CCSD(T)": 2.58}], "agreement": {"margin": 0.05, "all methods": {"on_each_member's_sign": {"agree": 2, "disagree": 0}, "on_each_pair's_order": {"agree": 1, "disagree": 0}}, "PBE0-D3(BJ) against ωB97M-V": {"on_each_member's_sign": {"agree": 2, "disagree": 0}, "on_each_pair's_order": {"agree": 1, "disagree": 0}, "mean_difference": 0.195, "mean_absolute_difference_as_percent_of_the_mean_size": 9.2, "mean_absolute_difference_in_changes_between_members_as_percent_of_their_mean_size": 44.8}, "r²SCAN-D4 against ωB97M-V": {"on_each_member's_sign": {"agree": 2, "disagree": 0}, "on_each_pair's_order": {"agree": 1, "disagree": 0}, "mean_difference": 0.18, "mean_absolute_difference_as_percent_of_the_mean_size": 9.4, "mean_absolute_difference_in_changes_between_members_as_percent_of_their_mean_size": 46.0}, "B2GP-PLYP-D3(BJ) against ωB97M-V": {"on_each_member's_sign": {"agree": 2, "disagree": 0}, "on_each_pair's_order": {"agree": 1, "disagree": 0}, "mean_difference": 0.185, "mean_absolute_difference_as_percent_of_the_mean_size": 8.7, "mean_absolute_difference_in_changes_between_members_as_percent_of_their_mean_size": 1.1}, "CCSD(T) against ωB97M-V": {"on_each_member's_sign": {"agree": 2, "disagree": 0}, "on_each_pair's_order": {"agree": 1, "disagree": 0}, "mean_difference": -0.015, "mean_absolute_difference_as_percent_of_the_mean_size": 1.6, "mean_absolute_difference_in_changes_between_members_as_percent_of_their_mean_size": 8.0}}}, {"quantity": "the threshold at 0 K of dissociative ionisation, in eV", "methods_and_checks": ["A threshold is the least energy that an electron has to bring for the parts at rest, with no barrier or resonance calculated, and a negative one means that the step gives out energy. Single points in PySCF, in a triple-zeta basis with diffuse functions (quadruple zeta for CCSD(T)), on ωB97X-D3(BJ) structures, with a shared spin–orbit shift and, unless the value is vertical, zero-point energy. A member may never have been made. Each ion has the lowest form that any start reached. Other isomers weren't searched for, and may lie lower. The check that follows covers only the members that are marked as within it. On 16 measured thresholds of dissociative ionisation (of halomethanes, three hydrides and three carbonyls), ωB97M-V is off by a mean of 0.25 eV (2.1%), which passes the limit of 3% that was set beforehand, as do its trends."], "members": [{"member": "e⁻ + Ta(O)H → TaO⁺ + H + 2 e⁻", "note": "The singlet of Ta(O)H lies too close to its triplet to be sure of its spin.", "ωB97M-V": 10.53, "PBE0-D3(BJ)": 10.46, "r²SCAN-D4": 10.52, "B2GP-PLYP-D3(BJ)": 10.28, "CCSD(T)": 10.36}, {"member": "e⁻ + Ta(O)H2 → Ta(O)H⁺ + H + 2 e⁻", "note": "The quartet of Ta(O)H⁺ lies too close to its doublet to be sure of its spin.", "ωB97M-V": 11.06, "PBE0-D3(BJ)": 10.96, "r²SCAN-D4": 11.06, "B2GP-PLYP-D3(BJ)": 10.86, "CCSD(T)": 10.94}], "agreement": {"margin": 0.05, "all methods": {"on_each_member's_sign": {"agree": 2, "disagree": 0}, "on_each_pair's_order": {"agree": 1, "disagree": 0}}, "PBE0-D3(BJ) against ωB97M-V": {"on_each_member's_sign": {"agree": 2, "disagree": 0}, "on_each_pair's_order": {"agree": 1, "disagree": 0}, "mean_difference": -0.085, "mean_absolute_difference_as_percent_of_the_mean_size": 0.8, "mean_absolute_difference_in_changes_between_members_as_percent_of_their_mean_size": 5.7}, "r²SCAN-D4 against ωB97M-V": {"on_each_member's_sign": {"agree": 2, "disagree": 0}, "on_each_pair's_order": {"agree": 1, "disagree": 0}, "mean_difference": -0.005, "mean_absolute_difference_as_percent_of_the_mean_size": 0.0, "mean_absolute_difference_in_changes_between_members_as_percent_of_their_mean_size": 1.9}, "B2GP-PLYP-D3(BJ) against ωB97M-V": {"on_each_member's_sign": {"agree": 2, "disagree": 0}, "on_each_pair's_order": {"agree": 1, "disagree": 0}, "mean_difference": -0.225, "mean_absolute_difference_as_percent_of_the_mean_size": 2.1, "mean_absolute_difference_in_changes_between_members_as_percent_of_their_mean_size": 9.4}, "CCSD(T) against ωB97M-V": {"on_each_member's_sign": {"agree": 2, "disagree": 0}, "on_each_pair's_order": {"agree": 1, "disagree": 0}, "mean_difference": -0.145, "mean_absolute_difference_as_percent_of_the_mean_size": 1.3, "mean_absolute_difference_in_changes_between_members_as_percent_of_their_mean_size": 9.4}}}, {"quantity": "the threshold at 0 K of dissociative attachment, with the electron on what remains, in eV", "methods_and_checks": ["A threshold is the least energy that an electron has to bring for the parts at rest, with no barrier or resonance calculated, and a negative one means that the step gives out energy. Single points in PySCF, in a triple-zeta basis with diffuse functions (quadruple zeta for CCSD(T)), on ωB97X-D3(BJ) structures, with a shared spin–orbit shift and, unless the value is vertical, zero-point energy. A member may never have been made. Each ion has the lowest form that any start reached. Other isomers weren't searched for, and may lie lower. Thresholds of attachment aren't checked against measurements."], "members": [{"member": "e⁻ + Ta(O)H → TaO⁻ + H", "note": "The singlet of Ta(O)H lies too close to its triplet to be sure of its spin. Its own record has more doubts.", "ωB97M-V": 1.66, "PBE0-D3(BJ)": 1.71, "r²SCAN-D4": 1.88, "B2GP-PLYP-D3(BJ)": 1.73}, {"member": "e⁻ + Ta(O)H2 → Ta(O)H⁻ + H", "note": "In the reference determinant of CCSD(T), Ta(O)H⁻ is a mixture of spins (⟨S²⟩ is 1.00, against 0.75 for a pure doublet), which makes CCSD(T) and B2GP-PLYP-D3(BJ) less sure.", "ωB97M-V": 1.96, "PBE0-D3(BJ)": 1.92, "r²SCAN-D4": 2.03, "B2GP-PLYP-D3(BJ)": 2.03, "CCSD(T)": 1.81}]}]}